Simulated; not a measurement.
{"formula": "SnTa3S6", "space_group": "P6_3/mcm", "property": "Seebeck coefficient against doping and temperature", "of": {"carriers": "holes"}, "method": {"name": "Boltzmann equation at a constant relaxation time, on HSE06's bands with spin–orbit coupling, as our own script fitted them to its levels and r²SCAN's", "program": "The DFT code and BoltzTraP2 26.3.1", "known_error": "In our tests on five undoped semimetals at 300 K, it had the wrong sign in two, and missed the measured coefficients by 8 to 79 μV/K, while it gave another, Fe₂VAl, a false gap of about 1 eV. In later tests with the DFT code on ScAs and WSi₂, whose bands overlap by over 1 eV, it had the right signs, and missed their small coefficients by up to 7 μV/K. Our only test on a doped crystal whose bands overlap by over 0.1 eV in r²SCAN was Cu₃SbSe₄, which is really a semiconductor, and there it missed measured coefficients by up to 370 μV/K. Our checks add no k-points between the lines that a note describes, so a value can occasionally be off by several times what they show, above all where many bands cross near an edge, as in a supercell."}, "notes": ["Each mass is that of one parabolic band with as many holes and the same conductivity or Seebeck coefficient. Those are of the holes alone, and count the undoped crystal's own among them.", "While one sign of carrier conducts, the coefficient depends on how the relaxation time changes with energy, and not on its length. The second set of values has scattering in proportion to the density of states, which in doped crystals missed measurements by more, nearly always falling short, and sometimes had the wrong sign. Among undoped semimetals it had the measured sign in CoSi, NbP, NbAs, TaAs and ScAs, but on r²SCAN's bands not in Fe₂VAl.", "Doping only moves the Fermi level in the static crystal's bands, which is crude at 10²¹ per cm³. Phonon drag and polarons are left out, and whether the crystal can be so doped or so heated isn't calculated."], "caution": "Some of these results are doubtful; see the notes after them.", "values": {"net_doping_per_cm3": [1e+18, 1e+19, 1e+20, 1e+21], "seebeck_coefficient_microvolt_per_K": {"300 K": [10, 10, 10, 8], "600 K": [20, 20, 19, 15], "900 K": [28, 28, 28, 21]}, "seebeck_coefficient_with_scattering_by_density_of_states_microvolt_per_K": {"300 K": [0, 0, 0, -2], "600 K": [-2, -2, -2, -5], "900 K": [-4, -4, -4, -10]}, "seebeck_coefficient_by_axis_microvolt_per_K": {"a": {"300 K": [10, 10, 10, 8], "600 K": [20, 20, 19, 15], "900 K": [28, 28, 28, 21]}, "c": {"300 K": [4, 4, 4, 3], "600 K": [11, 11, 10, 8], "900 K": [22, 22, 22, 23]}}, "conductivity_over_relaxation_time_1e18_per_ohm_m_s": {"300 K": [130, 130, 130, 150], "600 K": [130, 130, 130, 140], "900 K": [130, 130, 130, 140]}, "conductivity_over_relaxation_time_by_axis_1e18_per_ohm_m_s": {"a": {"300 K": [190, 190, 200, 220], "600 K": [190, 190, 190, 210], "900 K": [190, 190, 190, 210]}, "c": {"300 K": [6.3, 6.3, 6.3, 6.5], "600 K": [6.2, 6.2, 6.2, 6.5], "900 K": [6.0, 6.0, 6.1, 6.5]}}, "undoped_seebeck_coefficient_microvolt_per_K": {"300 K": 10, "600 K": 20, "900 K": 28}, "undoped_seebeck_coefficient_with_scattering_by_density_of_states_microvolt_per_K": {"300 K": 0, "600 K": -2, "900 K": -4}, "undoped_seebeck_coefficient_by_axis_microvolt_per_K": {"a": {"300 K": 10, "600 K": 20, "900 K": 28}, "c": {"300 K": 4, "600 K": 11, "900 K": 22}}, "undoped_conductivity_over_relaxation_time_1e18_per_ohm_m_s": {"300 K": 130, "600 K": 130, "900 K": 130}, "undoped_conductivity_over_relaxation_time_by_axis_1e18_per_ohm_m_s": {"a": {"300 K": 190, "600 K": 190, "900 K": 190}, "c": {"300 K": 6.3, "600 K": 6.2, "900 K": 6.0}}, "undoped_carriers_of_each_sign_per_cm3": {"300 K": 2.9e+21, "600 K": 2.9e+21, "900 K": 2.9e+21}, "fermi_level_below_the_valence_band_top_eV": {"300 K": [0.96, 0.96, 0.97, 1.05], "600 K": [0.95, 0.95, 0.96, 1.04], "900 K": [0.94, 0.94, 0.95, 1.04]}, "conductivity_mass_in_electron_masses": {"300 K": [0.89, 0.89, 0.9, 0.98], "600 K": [0.91, 0.91, 0.92, 1.0], "900 K": [0.93, 0.93, 0.94, 1.0]}, "seebeck_mass_in_electron_masses": {"300 K": [0.81, 0.81, 0.8, 0.72], "600 K": [0.79, 0.79, 0.79, 0.7], "900 K": [0.77, 0.77, 0.76, 0.69]}, "highest_power_factor_over_relaxation_time_1e10_W_per_m_K2_s": {"300 K": 1.3, "600 K": 4.9, "900 K": 10}, "doping_at_that_power_factor_per_cm3": {"300 K": 1e+17, "600 K": 1e+17, "900 K": 1e+17}, "seebeck_coefficient_at_that_power_factor_microvolt_per_K": {"300 K": 10, "600 K": 20, "900 K": 28}, "overlap_of_these_bands_eV": 1.9}, "structure": {"cell": {"a": 5.791, "c": 14.584}, "sites": [["Sn", "2b", 0, 0, 0], ["Ta", "2a", 0, 0, 0.25], ["Ta", "4c", "1/3", "2/3", 0.25], ["S", "12k", 0.3351, 0, 0.1436]], "relaxed_in": "r²SCAN", "starting_structure": "a calculated one from the Materials Project"}, "ground_state": {"method": "r²SCAN", "program": "dft", "energy_above_hull_meV_per_atom": 0, "magnetic_order": "none"}, "notes_on_the_results": {"notes": ["The bands are r²SCAN's, corrected by a fit to HSE06's own levels at 36 k-points. Near the edges the fit misses a point that is left out of it by about 6 meV, on average.", "The bands have an overlap of 1.90 eV, against an overlap of 1.61 eV in r²SCAN with spin–orbit coupling. A narrow gap or an overlap can change much with the method, and these results with it. HSE06 was made self-consistent on a thin k-mesh, which can widen a narrow gap by about 0.05 eV.", "The sums count the calculated bands' states within 1.2 eV of the band edges, with BoltzTraP2's limit on the Fermi function's argument (fd._FD_XMAX) set to 60. For the second set, our script finds the mean squared velocity at each energy in bins of 0.005 meV, on up to eight randomly shifted k-meshes.", "BoltzTraP2 interpolated the bands from 792 k-points that symmetry leaves distinct, and misses further points in and around the overlap by about 1 meV. The crystal's lattice planes lie up to 14.6 Å apart, so each k-point near a band edge was put on a line of 12 across the zone, at right angles to those planes. As a check, the sums were repeated with lines of half as many, and with a Fourier series that is smoother from one line to the next, and on a coarser mesh of the interpolated bands, each time with other random shifts. That changes the given tables of Seebeck coefficients and conductivities by 4% or less, with a coefficient's size taken as at least 86 μV/K and at most 500.", "If the real crystal has a gap, even HSE06 may leave it too narrow or closed, since the structure was relaxed without one, which can move the bonds that set it.", "The undoped crystal's own electrons and holes change the coefficient by 10 μV/K or more up to 10²¹ per cm³ at 300 K, up to 10²¹ at 600 K and up to 10²¹ at 900 K, and the second set's often at heavier doping and lower temperature too. Those values hang on the overlap, and on giving electrons and holes the same relaxation time.", "The undoped values hang on the overlap, and the coefficient above all on the assumption that electrons and holes have the same relaxation time. At 600 and 900 K the two sets disagree even in its sign, so the bands alone don't settle it.", "The values without an axis are for grains of all orientations side by side. It can conduct under 5% as well along c as it does at best, so the coefficient there is of little use, and a few carriers of the other sign can set it.", "The highest power factor is sought among the dopings of 10¹⁷ to 10²¹ per cm³ that give the coefficient the carriers' own sign, and leave the Fermi level within 0.5 eV of the overlap. At 300, 600 and 900 K it is still rising at one of those limits. At 300, 600 and 900 K its coefficient is under 100 μV/K in size, so the carriers' own conduction of heat would leave a poor thermoelectric."]}, "run_times": {"this_property": ["r²SCAN+SOC single point with band energies, 10 runs (20 atoms, 147 k-points): from 17 s (bands at 6 k-points) to 76 s (bands at 82 k-points) on 16 vCPUs (AMD EPYC), summing to 7.9 min.", "Gaussian-process model of a hybrid's correction to the bands, 3 runs: 2 s each on 4 vCPUs (AMD EPYC), summing to 6 s.", "HSE06+SOC single point with band energies, 5 runs (20 atoms, 18 k-points, bands at 6 k-points, light settings): 94 s to 1.9 min each on 32 vCPUs (AMD EPYC), summing to 8.8 min.", "r²SCAN+SOC single point with band energies, 5 runs (20 atoms, 147 k-points, bands at 80 k-points): 71 s to 3.2 min each on 16 vCPUs (Intel Xeon), summing to 12 min.", "BoltzTraP2, band interpolation and Boltzmann transport, 4 runs (20 atoms, 17 bands): from 20 s to 50 s (both of those: 792 irreducible k-points) on 4 vCPUs (AMD EPYC), summing to 2.4 min.", "Together these used 10 vCPU-hours."]}}